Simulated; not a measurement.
{"formula": "ZnS", "space_group": "P6_3mc", "property": "point defect", "of": {"defect": "Li on Zn's site", "site": ["Zn", "2b", "1/3", "2/3", 0.1001]}, "method": {"name": "HSE06 supercell at one k-point, with the atoms held where r²SCAN left them after a search in PBEsol, and corrected for its size", "program": "VASP 6.6.1, with our DFT code for the band gap and the permittivities, and pydefect 0.10.1 for the correction", "known_error": "Only two deep acceptors' levels were checked, which were 0.06 and 0.13 eV deeper than measured."}, "notes": ["Charges from +1 to −1 were calculated, in a supercell of 180 atoms whose images lie 11.4 Å apart. There, at one mean-value k-point, away from Γ, VASP relaxed eleven defect structures with PBEsol, and then, with r²SCAN, the best at each charge that the defect held. A relaxation stops, often at its first step in the second functional, once it is predicted to gain under 4 meV more in the first or 8 meV in the second, and that gain is counted. One that runs out of steps may have up to 50 meV left. The size correction (after Kumagai and Oba) uses a static permittivity of 8.5 to 8.6 by axis. Of three sites it is on the one that is lowest at a charge of −1, by 0.01 and 0.01 eV in PBEsol. Its other charges were started only there, and on another site its levels may differ. Of the five sites that Zn has, only three were calculated.", "This Li has no valence electron left to give once the defect's charge is −1, so at +1 the further holes are on the host's atoms. Only the nearest neighbours are listed, so longer bonds may be left out.", "The remaining notes are on the crystal's structure and ground state.", "The gap in r²SCAN is typically 20 to 30% too narrow, by our tests."], "caution": "Some of these results are doubtful; see the notes after them.", "values": {"host_band_gap_eV": 3.38, "stable_charges": [1, 0, -1], "transition_levels": [{"charges": "+1/0", "above_valence_band_eV": null, "below_conduction_band_eV": null}, {"charges": "0/-1", "above_valence_band_eV": null, "below_conduction_band_eV": null}]}, "structure": {"cell": {"a": 3.811, "c": 31.137}, "sites": [["Zn", "2a", 0, 0, 0], ["Zn", "2a", 0, 0, 0.2002], ["Zn", "2b", "1/3", "2/3", 0.1001], ["Zn", "2b", "1/3", "2/3", 0.4001], ["Zn", "2b", "1/3", "2/3", 0.8001], ["S", "2a", 0, 0, 0.0749], ["S", "2a", 0, 0, 0.2751], ["S", "2b", "1/3", "2/3", 0.1752], ["S", "2b", "1/3", "2/3", 0.475], ["S", "2b", "1/3", "2/3", 0.8751]], "relaxed_in": "r²SCAN", "starting_structure": "a measured one from the Crystallography Open Database"}, "ground_state": {"method": "r²SCAN", "program": "our DFT code", "energy_above_hull_meV_per_atom": 0, "magnetic_order": "none"}, "notes_on_the_results": {"notes": ["VASP then ran HSE06 on three of the defect's structures and on the perfect cell, with the atoms held. Those are the states that were stable in r²SCAN or might become so, and the hybrid hasn't tested any other charge. The valence-band top is the perfect cell's highest level, moved by r²SCAN's step from its k-point to the true top, and the gap of 3.4 eV is HSE06's by our DFT code.", "A carrier is widely spread in the hybrid. In so small a cell its exchange with itself and the size correction then make its level too deep, so that isn't settled. In our tests such acceptors came out 0.15 to 0.35 eV deeper than measured.", "As the Fermi level rises through the gap, the defect's charge goes from +1 to 0, then −1. (+1/0) isn't settled, and came out 0.12 eV above the valence-band top and 3.26 eV below the conduction-band bottom. (0/−1) isn't settled, and came out 0.21 eV above the valence-band top and 3.17 eV below the conduction-band bottom.", "Counting from the valence-band top, the study from r²SCAN's energies, in the same gap, has (0/−1) not settled.", "At a charge of −1, it has 4 S at 2.37 Å, where Zn had 4 S at 2.34 Å. At a charge of 0, with one unpaired electron and 35% of the atoms' spin on five S, it has 4 S at 2.37 to 2.39 Å, where Zn had 4 S at 2.34 Å. At a charge of +1, it has 4 S at 2.26 to 2.39 Å, where Zn had 4 S at 2.34 Å, and lies 0.5 Å off the site, and 2 S atoms have moved 0.9 Å off their sites, and two S have formed a bond of 2.12 Å.", "At a charge of 0 a carrier has a wide orbital, which in so small a cell gains up to 0.04 eV too much by exchange with itself, so it may be bound that much less. At a charge of 0 the structure wasn't relaxed in the hybrid, and may spread the hole too far in so polar a crystal, so its level may be deeper.", "HSE06 often makes so wide a gap too narrow, by a few tenths of an eV or, in the widest, by over 2 eV, so levels may lie further from one edge or both than is given, and one just inside the true gap may be missed.", "Another form of this crystal is 1 meV per atom lower, so this one may be unstable to a distortion that this supercell can't hold."]}, "run_times": {"this_property": ["Our DFT code, r²SCAN single point (20 atoms, 36 k-points): 9 s on 4 vCPUs (AMD EPYC).", "Our DFT code, HSE06 single point (20 atoms, 36 k-points): 36 s on 16 vCPUs (AMD EPYC).", "Our DFT code, r²SCAN single point with band energies (20 atoms, 64 k-points, bands at 4 k-points): 15 s on 4 vCPUs (AMD EPYC).", "Our DFT code, r²SCAN DFPT Γ-point phonons, permittivity and Born charges with their ground state (20 atoms, 49 k-points, further k-points of its own for the field's response): 92 s on 16 vCPUs (AMD EPYC).", "pydefect, finite-size charge corrections, 19 runs: 2 to 6 s each on 4 vCPUs, summing to 69 s.", "Its runs, timed or not, include those on the perfect crystal, and the semilocal search for the defect's structures."]}}